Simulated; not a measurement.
{"formula": "LiPdAl2", "space_group": "Fm-3m", "property": "Bader charges", "method": {"name": "r²SCAN, with Bader's analysis of the density", "program": "our DFT code", "known_error": "In our tests on over 100 crystals, our DFT code's and VASP's mean charges of an element differed by 0.01 e in the median, and by about 0.3 e at most, in perchlorates, where our DFT code's match a calculation with all the electrons."}, "notes": ["A Bader charge is not an oxidation state: in a salt it's usually smaller, and in an alloy it also counts how the atoms share the space.", "Our own script averages the atoms' charges, and gives any maximum of the density on a bond between two like atoms of a non-metal or metalloid to those atoms.", "Electrons between the atoms, as in an electride, count as an atom's unless the density has a maximum there."], "values": {"mean_charges_e": {"Li": 0.83, "Pd": -3.51, "Al": 1.34}, "mean_basin_volumes_Å3": {"Li": 3.1, "Pd": 32.5, "Al": 10.0}}, "structure": {"cell": {"a": 6.062}, "sites": [["Li", "4a", 0, 0, 0], ["Pd", "4b", 0.5, 0.5, 0.5], ["Al", "8c", 0.25, 0.25, 0.25]], "relaxed_in": "r²SCAN", "starting_structure": "a measured one from the Crystallography Open Database"}, "ground_state": {"method": "r²SCAN", "program": "our DFT code", "energy_above_hull_meV_per_atom": 0, "magnetic_order": "none"}, "run_times": {"this_property": ["Our DFT code, r²SCAN single point with Bader charges (4 atoms, 16×16×16 k-mesh): 5 s on 4 vCPUs (AMD EPYC)."]}}